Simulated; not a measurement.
{"reaction": "[Sn(NEt2)2]2 → 2 Sn(NEt2)2", "what": "Splitting the dimer of bis(diethylamido)tin, in the gas", "ligands": {"NEt2": "diethylamido"}, "about": "Each species is calculated as one uncharged molecule in vacuum, in its lowest form found, whatever its form in a real solid, liquid or vapour. Molecules are chosen to fill series, and some have never been made.", "series": ["Splitting the dimer of M(NEt2)2, in the gas", "Splitting the dimer of SnZ2, in the gas"], "method": {"program": "The DFT code, in Gaussian basis sets, with all electrons and scalar relativity (X2C).", "structures": "Shapes, conformers and spins were searched with the learned potential OrbMol-v2. The lowest few of each spin were then relaxed in PBE0-D3(BJ), which also gave the harmonic vibrations. That used x2c-TZVPPall on C and H, and the energies' basis on other atoms.", "energies": "Single points on those structures, each with a search for lower electronic states, in x2c-TZVPPall (quadruple zeta from K on) with added diffuse functions, and with no counterpoise correction. Open shells are unrestricted, and so is a singlet where that lowers it. Each species has the spin that is lowest in ωB97M-V, which is the main method. ωB97M(2) is a double hybrid.", "thermal_terms": "An ideal gas at 1 bar, of rigid rotors with PBE0-D3(BJ)'s unscaled harmonic vibrations. The entropy of modes under about 100 cm⁻¹ is damped by Grimme's formula. Only one conformer counts, so entropies and free energies of floppy molecules are rough. All the methods share these terms, and the spin–orbit shift.", "charges_and_bond_orders": "Intrinsic charges and spin populations come from the DFT code's own form of intrinsic atomic orbitals, and bond orders are Wiberg–Mayer indices in similar orbitals.", "spin_orbit_coupling": "Its shift is that of self-consistent two-component PBE0, in a triple-zeta basis with spin–orbit core potentials on heavy atoms. A light degenerate radical has its first-order lowering instead, and a free F, Cl or Br atom has its hydride's shift plus that lowering (an atom's from the DFT code's built-in PBE atom)."}, "check_against_measurements": "This reaction counts as unchecked, as the check had too few cases like it. On 20 measured enthalpies of splitting dimers (halides of Li, Na, K, Al, Ga, In, Sn and Fe, and Al2Me6), ωB97M-V is off by a mean of 5 kJ/mol (3.1%), and passes the marks that were set beforehand.", "check_of_the_search": "Of 139 random reactions that were searched again, with 2.5 times the effort and other random starts, 0 of 263 species and 2 of 32 saddles came out over 4 kJ/mol lower. The largest fall in a barrier was 41 kJ/mol (13%). The reaction enthalpies moved by a mean of 0.1 kJ/mol (0.04%). That leaves out 1 whose repeat hadn't ended.", "products_less_reactants": {"enthalpy_at_298_K_kJ_per_mol": {"ωB97M-V": 137.8, "PBE0-D3(BJ)": 122.9, "r²SCAN-D4": 117.3, "ωB97M(2)": 132.6}, "agreement": "The 4 values agree on its sign. They span 21 kJ/mol, or 15% of ωB97M-V's.", "its_parts_kJ_per_mol": {"ωB97M-V electronic energy": 142.9, "spin–orbit shift": -0.1, "PBE0-D3(BJ) zero-point energy": -5.2, "heating to 298 K": 0.3}, "PBE0-D3(BJ)_entropy_at_298_K_J_per_mol_K": 231, "ωB97M-V_Gibbs_energy_at_1_bar_kJ_per_mol": {"298 K": 69, "500 K": 23, "700 K": -21}, "D3(BJ)_dispersion's_part_of_PBE0's_value_kJ_per_mol": 53.0}, "ceilings_on_the_rate": {"method": "A rough ceiling, as no path was searched: the equilibrium constant, times the rate at which the two products would rejoin if every collision of hard spheres 5 Å across did so, and at most kT/h. A barrier to rejoining, a change of spin or the need to line up makes the real rate lower, perhaps by powers of ten. It's the forward rate alone, in the high-pressure limit, so a small molecule at a reactor's pressure can be far slower, and a surface far faster. The rates aren't checked against measurements, and an error of 10 kJ/mol changes one 8-fold at 300 °C. The methods share their entropies, whose error can be tenfold too, and isn't in the spread.", "200 °C": {"log10_of_the_rate_per_s": {"ωB97M-V": 6.0, "PBE0-D3(BJ)": 7.7, "r²SCAN-D4": 8.3, "ωB97M(2)": 6.6}, "spread_across_methods_in_powers_of_ten": 2.3, "in_ωB97M-V": {"set_by": "the products' parting", "ΔH_kJ_per_mol": 135, "log10_of_the_prefactor_of_exp(−ΔH/RT)_per_s": 20.9}}, "300 °C": {"log10_of_the_rate_per_s": {"ωB97M-V": 8.6, "PBE0-D3(BJ)": 9.9, "r²SCAN-D4": 10.4, "ωB97M(2)": 9.0}, "spread_across_methods_in_powers_of_ten": 1.9, "in_ωB97M-V": {"set_by": "the products' parting", "ΔH_kJ_per_mol": 133, "log10_of_the_prefactor_of_exp(−ΔH/RT)_per_s": 20.7}}, "400 °C": {"log10_of_the_rate_per_s": {"ωB97M-V": 10.3, "PBE0-D3(BJ)": 11.5, "r²SCAN-D4": 11.9, "ωB97M(2)": 10.7}, "spread_across_methods_in_powers_of_ten": 1.6, "in_ωB97M-V": {"set_by": "the products' parting", "ΔH_kJ_per_mol": 132, "log10_of_the_prefactor_of_exp(−ΔH/RT)_per_s": 20.6}}}, "species": [{"species": "[Sn(NEt2)2]2", "name": "bis(diethylamido)tin dimer", "formula": "C16H40N4Sn2", "spin": "singlet", "starts_relaxed": {"by the learned potential": 108, "by DFT, until clearly higher": 3}, "in_PBE0-D3(BJ)": {"bonds_to_the_centre": [{"ligand": "NEt2", "count": 1, "distances_Å": {"Sn–N": 2.104}, "bond_order": 0.75, "relaxed_force_constant_N_per_m": 205, "ligand's_intrinsic_charge_e": -0.44}, {"ligand": "NEt2", "count": 1, "binds": "bridging", "distances_Å": {"Sn–N": [2.258, 2.286]}, "sum_of_those_bonds'_orders": 1.12, "ligand's_intrinsic_charge_e": -0.24}, {"ligand": "NEt2", "count": 1, "distances_Å": {"Sn–N": 2.063}, "bond_order": 0.89, "relaxed_force_constant_N_per_m": 242, "ligand's_intrinsic_charge_e": -0.39}, {"ligand": "NEt2", "count": 1, "binds": "bridging", "distances_Å": {"Sn–N": [2.251, 2.298]}, "sum_of_those_bonds'_orders": 1.11, "ligand's_intrinsic_charge_e": -0.24}], "angles_degrees": {"N–Sn–N": [81, 97]}, "distance_between_the_centres_Å": 3.406, "bond_order_between_the_centres": 0.04, "centre's_charge_e": {"intrinsic": 0.67, "Bader": 1.15}, "dipole_moment_D": 0.22, "highest_filled_level_eV": -5.14, "orbital_gap_eV": 4.56, "zero_point_energy_kJ_per_mol": 1460.8, "entropy_at_298_K_J_per_mol_K": 827, "strongest_harmonic_infrared_bands_[cm⁻¹,km/mol]": [[563, 128], [1041, 150], [2935, 190], [3044, 202], [3118, 279]], "atoms_Å": "Sn 0.000 0.000 0.000; C 1.923 1.559 -3.509; C 0.723 1.223 -2.630; N 0.790 -0.055 -1.949; C 0.284 -1.161 -2.737; C 1.292 -1.809 -3.679; H 1.984 0.904 -4.377; H 1.853 2.588 -3.875; H 2.852 1.454 -2.947; H 0.626 2.024 -1.884; H -0.192 1.294 -3.243; H -0.599 -0.856 -3.324; H -0.084 -1.944 -2.060; H 2.203 -2.077 -3.141; H 0.873 -2.714 -4.126; H 1.572 -1.140 -4.493; C -0.547 -3.551 0.547; C 0.298 -2.706 1.481; N 1.182 -1.745 0.812; C 2.104 -2.389 -0.137; C 2.965 -3.494 0.450; H -1.169 -2.922 -0.096; H 0.056 -4.196 -0.093; H -1.214 -4.192 1.128; H 0.881 -3.361 2.140; H -0.362 -2.140 2.138; H 2.741 -1.606 -0.557; H 1.550 -2.792 -0.988; H 3.669 -3.847 -0.306; H 3.543 -3.144 1.308; H 2.370 -4.351 0.770; Sn 2.481 -0.553 2.267; C 1.788 1.113 5.742; C 1.785 -0.282 5.129; N 1.148 -0.377 3.832; C -0.273 -0.127 3.839; C -1.090 -1.122 4.655; H 2.289 1.821 5.078; H 2.311 1.112 6.701; H 0.776 1.481 5.920; H 1.330 -0.984 5.842; H 2.825 -0.614 5.024; H -0.505 0.887 4.205; H -0.639 -0.142 2.807; H -0.885 -2.146 4.337; H -2.157 -0.927 4.532; H -0.865 -1.054 5.721; C 3.975 2.206 0.716; C 2.790 1.539 0.037; N 1.695 1.149 0.937; C 1.184 2.273 1.729; C 0.679 3.448 0.912; H 4.389 1.582 1.511; H 3.709 3.173 1.148; H 4.764 2.381 -0.017; H 2.419 2.205 -0.746; H 3.121 0.640 -0.486; H 0.369 1.894 2.347; H 1.950 2.620 2.432; H 0.264 4.210 1.574; H -0.113 3.137 0.226; H 1.470 3.917 0.325"}}, {"species": "Sn(NEt2)2", "name": "bis(diethylamido)tin", "formula": "C8H20N2Sn", "spin": "singlet", "spins_tried": ["singlet", "triplet"], "starts_relaxed": {"by the learned potential": 58, "by DFT, until clearly higher": 4}, "in_PBE0-D3(BJ)": {"bonds_to_the_centre": [{"ligand": "NEt2", "count": 2, "distances_Å": {"Sn–N": 2.047}, "bond_order": 0.98, "relaxed_force_constant_N_per_m": 264, "ligand's_intrinsic_charge_e": -0.33}], "angles_degrees": {"N–Sn–N": [101]}, "centre's_charge_e": {"intrinsic": 0.65, "Bader": 1.08}, "dipole_moment_D": 0.52, "highest_filled_level_eV": -5.64, "orbital_gap_eV": 4.21, "zero_point_energy_kJ_per_mol": 727.8, "entropy_at_298_K_J_per_mol_K": 529, "strongest_harmonic_infrared_bands_[cm⁻¹,km/mol]": [[1040, 126], [1233, 96], [2995, 106], [3045, 121], [3122, 220]], "atoms_Å": "Sn 0.000 0.000 0.000; C -4.195 -0.379 0.348; C -2.997 -0.823 -0.482; N -1.951 0.169 -0.597; C -2.355 1.448 -1.142; C -2.757 1.399 -2.609; H -3.874 -0.042 1.336; H -4.750 0.433 -0.124; H -4.887 -1.214 0.477; H -2.568 -1.707 -0.010; H -3.355 -1.147 -1.470; H -3.178 1.882 -0.560; H -1.516 2.146 -1.033; H -1.939 1.010 -3.219; H -3.626 0.757 -2.765; H -3.015 2.397 -2.972; C -1.136 -4.101 -0.187; C -0.461 -2.966 -0.944; N 0.255 -2.028 -0.108; C 1.391 -2.576 0.607; C 2.472 -3.188 -0.273; H -1.702 -4.735 -0.873; H -1.821 -3.715 0.570; H -0.406 -4.736 0.320; H 0.214 -3.400 -1.694; H -1.209 -2.412 -1.514; H 1.066 -3.323 1.345; H 1.840 -1.767 1.196; H 2.818 -2.465 -1.016; H 2.116 -4.073 -0.804; H 3.325 -3.493 0.335"}}], "notes_on_the_results": {"remarks": ["The dimer is bridged by 2 NEt2."]}, "run_times": ["search over shapes, conformers and spins, with the learned potential OrbMol-v2, 2 runs (31 to 62 atoms): 458 to 2,917 s each on 4 vCPUs (AMD EPYC).", "PBE0-D3(BJ) relaxations and vibrations, in the DFT code (62 atoms): 1,139 s on 32 vCPUs (AMD EPYC).", "single points in four functionals, with PBE0's charges and bond orders, in the DFT code (62 atoms): 542 s on 32 vCPUs (AMD EPYC).", "PBE0-D3(BJ) relaxations and vibrations, in the DFT code (31 atoms): 420 s on 16 vCPUs (AMD EPYC).", "single points in four functionals, with PBE0's charges and bond orders, in the DFT code (31 atoms): 171 s on 16 vCPUs (AMD EPYC).", "PBE0 single points without and with spin–orbit coupling, in the DFT code (62 atoms): 47 s on 32 vCPUs (AMD EPYC).", "PBE0 single points without and with spin–orbit coupling, in the DFT code (31 atoms): 34 s on 8 vCPUs (AMD EPYC)."]}